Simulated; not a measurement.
{"formula": "Y2Pt12Si7", "space_group": "P-3", "property": "orbital make-up of the electronic states", "method": {"name": "r²SCAN, with Löwdin's projections of the states", "program": "our DFT code", "known_error": "In our tests on 61 crystals, our DFT code and VASP agreed within 0.05 eV on a centre and 1 point on a share nine times in ten, but another choice of orbitals often changes a share by 10 to 60% of itself, and typically moves a centre by 0.1 eV, or by 0.3 for an early metal's d and 0.7 for a metal's p."}, "notes": ["Our DFT code projects the states on free atoms' orbitals, made orthogonal by Löwdin's method, and our own script averages over energy, so counts and shares are approximate.", "A shell's centre is the mean energy of the middle 80% of its filled states, over all its element's atoms, and its marks are the means around their 10% and 90% points. Its count includes its share of the bonds, so a formally empty shell has one too.", "Energies are from the Fermi level, and states are counted down to −12 eV, or −17 for Y 4d and Si 3p. A shell may have gaps between its marks, so its centre is a mean and needn't be a level. Weight in a distant band can pull a mark far out, and the centre too.", "Densities of states are of both spins, and are converged to about 5%, except beside narrow peaks and in dips. Those at the Fermi level are averaged over about 0.1 eV, so beside a steep edge they take in its tail.", "The rest of the states lies in shells that aren't named, such as most elements' outer s, or in no orbital, as between the atoms. Most metals' empty p shells aren't projected on, so their neighbours' counts and shares take in part of that weight.", "The d shell of Y is wide enough to take in part of the neighbours' states, so its weight in the filled states and at the Fermi level can be too high.", "These states are calculated without spin–orbit coupling, which would split Pt 5d."], "structure": {"cell": {"a": 9.886, "c": 3.925}, "sites": [["Y", "2d", "1/3", "2/3", 0.2527], ["Pt", "6g", 0.0741, 0.4537, 0.7503], ["Pt", "6g", 0.113, 0.2603, 0.2562], ["Si", "1a", 0, 0, 0], ["Si", "6g", 0.1163, 0.7118, 0.7523]], "relaxed_in": "r²SCAN", "starting_structure": "a calculated one from the Alexandria database"}, "values": {"filled_shells": {"Y 4d": {"electrons_per_atom": 2.1, "centre_eV": -3.46, "lower_mark_eV": -8.5, "upper_mark_eV": -0.5}, "Pt 5d": {"electrons_per_atom": 9.0, "centre_eV": -4.39, "lower_mark_eV": -6.8, "upper_mark_eV": -2.1}, "Si 3p": {"electrons_per_atom": 2.9, "centre_eV": -5.16, "lower_mark_eV": -7.8, "upper_mark_eV": -1.2}}, "states_at_the_fermi_level_per_eV_per_atom": 0.23, "mean_states_per_eV_per_atom_in_ranges_from_the_fermi_level": {"−1.5 to 0 eV": 0.35, "−0.3 to 0 eV": 0.2, "0 to 0.3 eV": 0.3, "0 to 1.5 eV": 0.36}, "shares_at_the_fermi_level_percent": {"Pt 5d": 42, "Si 3p": 27, "Y 4d": 17, "the rest": 14}, "states_at_the_fermi_level_per_eV_per_atom_of_its_element": {"Y 4d": 0.42, "Pt 5d": 0.17, "Si 3p": 0.19}}, "ground_state": {"method": "r²SCAN", "program": "our DFT code", "energy_above_hull_meV_per_atom": 10, "magnetic_order": "none"}, "notes_on_the_results": {"notes": ["Within 1.5 eV of the Fermi level the density of states, per eV and atom and averaged over about 0.1 eV, is highest (0.54) at −0.55 eV. It stays above half of that from −1.33 to −0.28 eV. Within 1.5 eV of the Fermi level it is lowest (0.19) at −0.15 eV."]}, "run_times": {"this_property": ["Our DFT code, r²SCAN single point with density of states (21 atoms, 144 k-points, 1,088-point k-mesh for the density of states): 90 s on 16 vCPUs (Intel Xeon)."]}}